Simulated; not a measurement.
{"series": "Loss of Cl from MoCl4Z as a radical, in the gas", "what_changes": "the ligand Z, which stays", "about": "These values are gathered from the members' own records, and the series may have further members that aren't given here. A pair of members is compared in the methods that have both. The methods disagree on it if two put it in opposite orders, each by more than any stated margin, and it's otherwise too close to tell if one is within that margin. Signs are counted likewise. A percentage is null where the mean size is within the margin. Agreement between methods doesn't show that they're right.", "quantities": [{"quantity": "the reaction's enthalpy at 298 K, in kJ/mol", "methods_and_checks": ["Single points, in Gaussian bases, on PBE0-D3(BJ) structures, with shared vibrational and spin–orbit terms. CCSD(T) is in a triple-zeta basis, with MP2's correction to quadruple zeta. A member may never have been made. The check that follows covers only the members that are marked as within it. On 30 measured transition metals' bond enthalpies (nearly all to F, Cl or methyl, and none of them to Zr or Hf), ωB97M-V is off by a mean of 18 kJ/mol (4.8%), and passes the marks that were set beforehand."], "members": [{"member": "MoFCl4 (Z = F)", "note": "It's within the check.", "ωB97M-V": 190.1, "PBE0-D3(BJ)": 205.6, "r²SCAN-D4": 232.5, "ωB97M(2)": 208.5, "CCSD(T)": 196.2}, {"member": "MoCl5 (Z = Cl)", "note": "It's within the check.", "ωB97M-V": 165.0, "PBE0-D3(BJ)": 181.7, "r²SCAN-D4": 204.3, "ωB97M(2)": 185.4, "CCSD(T)": 174.6}, {"member": "MoCl4(NH2) (Z = NH2, amido)", "note": "It's within the check.", "ωB97M-V": 229.4, "PBE0-D3(BJ)": 245.5, "r²SCAN-D4": 269.1, "ωB97M(2)": 249.9, "CCSD(T)": 239.8}, {"member": "MoCl4(NMe2) (Z = NMe2, dimethylamido)", "note": "It's within the check.", "ωB97M-V": 212.3, "PBE0-D3(BJ)": 227.9, "r²SCAN-D4": 252.3, "ωB97M(2)": 234.9, "CCSD(T)": 225.5}, {"member": "MoCl4(OH) (Z = OH, hydroxo)", "note": "It's within the check.", "ωB97M-V": 201.0, "PBE0-D3(BJ)": 217.0, "r²SCAN-D4": 242.6, "ωB97M(2)": 221.7, "CCSD(T)": 210.7}, {"member": "MoCl4(OiPr) (Z = OiPr, isopropoxo)", "note": "It's within the check.", "ωB97M-V": 224.5, "PBE0-D3(BJ)": 237.3, "r²SCAN-D4": 259.3, "ωB97M(2)": 244.7, "CCSD(T)": 232.8}], "agreement": {"margin": 4.0, "all methods": {"on_each_member's_sign": {"agree": 6, "disagree": 0}, "on_each_pair's_order": {"agree": 15, "disagree": 0}}, "PBE0-D3(BJ) against ωB97M-V": {"on_each_member's_sign": {"agree": 6, "disagree": 0}, "on_each_pair's_order": {"agree": 15, "disagree": 0}, "mean_difference": 15.4, "mean_absolute_difference_as_percent_of_the_mean_size": 7.6, "mean_absolute_difference_in_changes_between_members_as_percent_of_their_mean_size": 5.0}, "r²SCAN-D4 against ωB97M-V": {"on_each_member's_sign": {"agree": 6, "disagree": 0}, "on_each_pair's_order": {"agree": 15, "disagree": 0}, "mean_difference": 39.6, "mean_absolute_difference_as_percent_of_the_mean_size": 19.5, "mean_absolute_difference_in_changes_between_members_as_percent_of_their_mean_size": 10.4}, "ωB97M(2) against ωB97M-V": {"on_each_member's_sign": {"agree": 6, "disagree": 0}, "on_each_pair's_order": {"agree": 15, "disagree": 0}, "mean_difference": 20.5, "mean_absolute_difference_as_percent_of_the_mean_size": 10.0, "mean_absolute_difference_in_changes_between_members_as_percent_of_their_mean_size": 5.2}, "CCSD(T) against ωB97M-V": {"on_each_member's_sign": {"agree": 6, "disagree": 0}, "on_each_pair's_order": {"agree": 15, "disagree": 0}, "mean_difference": 9.55, "mean_absolute_difference_as_percent_of_the_mean_size": 4.7, "mean_absolute_difference_in_changes_between_members_as_percent_of_their_mean_size": 9.6}}}, {"quantity": "the length of the bond that breaks, in Å", "methods_and_checks": ["Relaxed in PBE0-D3(BJ), in the DFT code. On 33 measured gas-phase bond lengths, PBE0-D3(BJ) is off by a mean of 0.009 Å (0.5%), and passes the marks that were set beforehand."], "members": [{"member": "MoFCl4 (Z = F)", "PBE0-D3(BJ)": 2.291}, {"member": "MoCl5 (Z = Cl)", "PBE0-D3(BJ)": 2.291}, {"member": "MoCl4(NH2) (Z = NH2, amido)", "PBE0-D3(BJ)": 2.306}, {"member": "MoCl4(NMe2) (Z = NMe2, dimethylamido)", "PBE0-D3(BJ)": 2.306}, {"member": "MoCl4(OH) (Z = OH, hydroxo)", "PBE0-D3(BJ)": 2.321}, {"member": "MoCl4(OiPr) (Z = OiPr, isopropoxo)", "PBE0-D3(BJ)": 2.324}]}]}